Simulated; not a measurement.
{"formula": "YScO2(O2)", "space_group": "Cm", "property": "point defect", "of": {"defect": "C on O's site", "site": ["O", "2a", 0.7762, 0, 0.6639]}, "method": {"name": "HSE06 supercell at one k-point, with the atoms held where r²SCAN left them after a search in PBEsol, and corrected for its size", "program": "VASP 6.6.1, with our DFT code for the band gap and the permittivities, and pydefect 0.10.1 for the correction"}, "notes": ["Each charge's spin was chosen at a k-point that splits degenerate levels, and in PBEsol unless another came close there, so a higher one may be the true one. Only the nearest neighbours are listed, so longer bonds may be left out.", "The remaining notes are on the crystal's structure and ground state.", "The gap in r²SCAN is typically 20 to 30% too narrow, by our tests."], "caution": "Some of these results are doubtful; see the notes after them.", "values": {"host_band_gap_eV": 5.45, "stable_charges": [2, 0, -1, -2], "further_charges_may_be_stable": true, "transition_levels": [{"charges": "+2/0", "above_valence_band_eV": 3.17, "below_conduction_band_eV": 2.28}, {"charges": "0/-1", "above_valence_band_eV": 3.84, "below_conduction_band_eV": 1.61}, {"charges": "-1/-2", "above_valence_band_eV": 3.99, "below_conduction_band_eV": 1.46}]}, "structure": {"cell": {"a": 6.687, "b": 3.558, "c": 5.945, "beta": 96.06}, "sites": [["Y", "2a", 0, 0, 0], ["Sc", "2a", 0.3608, 0, 0.4551], ["O", "2a", 0.038, 0, 0.3874], ["O", "2a", 0.3278, 0, 0.0969], ["O", "2a", 0.5855, 0, 0.7637], ["O", "2a", 0.7762, 0, 0.6639]], "relaxed_in": "r²SCAN", "starting_structure": "a calculated one from the Alexandria database"}, "ground_state": {"method": "r²SCAN", "program": "our DFT code", "energy_above_hull_meV_per_atom": 76, "magnetic_order": "none"}, "notes_on_the_results": {"notes": ["Charges from +2 to −2 were calculated, in a supercell of 78 atoms whose images lie 9.8 Å apart. There, at one mean-value k-point, away from Γ, VASP relaxed 19 defect structures with PBEsol, and then, with r²SCAN, the best at each charge that the defect held. A relaxation stops, often at its first step in the second functional, once it is predicted to gain under 4 meV more in the first or 8 meV in the second, and that gain is counted. One that runs out of steps may have up to 50 meV left. The size correction (after Kumagai and Oba) uses a static permittivity of 11.9 to 13.9 by axis. Of three sites it is on the one that is lowest at a charge of −2, by 0.37 and 3.72 eV in PBEsol. Its other charges were started only there, and on another site its levels may differ. Of the four sites that O has, only three were calculated.", "VASP then ran HSE06 on five of the defect's structures and on the perfect cell, with the atoms held. Those are the states that were stable in r²SCAN or might become so, and the hybrid hasn't tested any other charge. The valence-band top is the perfect cell's highest level, moved by r²SCAN's step from its k-point to the true top, and the gap of 5.4 eV is HSE06's by our DFT code.", "As the Fermi level rises through the gap, the defect's charge goes from +2 to 0, then −1, then −2. (+2/0) lies 3.17 eV above the valence-band top and 2.28 eV below the conduction-band bottom. It takes more than one electron at once, but there the charge +1 lies 0.08 eV higher, so near that a negative U isn't shown. (0/−1) lies 3.84 eV above the valence-band top and 1.61 eV below the conduction-band bottom. (−1/−2) lies 3.99 eV above the valence-band top and 1.46 eV below the conduction-band bottom.", "Counting from the valence-band top, the study from r²SCAN's energies, in the same gap, has (+2/0) at 2.97 eV; (0/−1) at 3.75 eV; (−1/−2) at 3.93 eV.", "At a charge of −2, it has 1 O at 1.46 Å, where O had 1 O at 1.46 Å. At a charge of −1, with one unpaired electron and 46% of the atoms' spin on one C, it has 1 O at 1.37 Å, where O had 1 O at 1.46 Å, and lies 0.3 Å off the site. At a charge of 0, with two unpaired electrons and 49% of the atoms' spin on one C, it has 1 O at 1.31 Å, where O had 1 O at 1.46 Å. At a charge of +2, it has 2 O at 1.30 Å, where O had 1 O at 1.46 Å, and lies 0.8 Å off the site, and one O atom has moved 0.8 Å towards the defect's site.", "At a charge of −2, HSE06 leaves a force of 0.9 eV/Å, net of any in the perfect cell, on an atom, so that state might gain up to some tenths of an eV by relaxing.", "The charge −1 is stable by only 0.08 eV, which is within this method's error, so it may not be stable at all. In the study in r²SCAN, the last electron at a charge of −1 and −2 is bound hardly more deeply, if at all, than one that traps itself in the perfect crystal, which gains 2.49 eV with its self-interaction avoided. So it may belong or pass to the host, and those charges may not be stable. HSE06 often makes so wide a gap too narrow, by a few tenths of an eV or, in the widest, by over 2 eV, so levels may lie further from one edge or both than is given, and one just inside the true gap may be missed."], "on_the_method": {"known_error": "Only two deep acceptors' levels were checked, which were 0.06 and 0.13 eV deeper than measured."}}, "run_times": {"this_property": ["Our DFT code, r²SCAN single point (6 atoms, 128 k-points): 7 s on 4 vCPUs (Intel Xeon 6975P-C).", "Our DFT code, HSE06 single point with band energies (6 atoms, 100 k-points, bands at 5 k-points): 29 s on 16 vCPUs (AMD EPYC).", "Our DFT code, r²SCAN single point with band energies (6 atoms, 288 k-points, bands at 4 k-points): 7 s on 4 vCPUs (AMD EPYC).", "Our DFT code, r²SCAN DFPT Γ-point phonons, permittivity and Born charges with their ground state (6 atoms, 128 k-points, further k-points of its own for the field's response): 10 s on 16 vCPUs (AMD EPYC).", "pydefect, finite-size charge corrections, 22 runs: 2 to 3 s each on 4 vCPUs (AMD EPYC), summing to 50 s.", "Its runs, timed or not, include those on the perfect crystal, and the semilocal search for the defect's structures."]}}